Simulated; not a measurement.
{"subject": "Diffusion of one Hf adatom on Ag(100)", "series": ["Adatoms on Ag(100), in which the adatom changes", "Hf adatoms on metals' fcc (100) faces, in which the substrate's metal changes"], "substrate": "The cell has Ag₈₀ and one adatom, in 11.53 × 11.53 Å at 90°, and is 23.7 Å high. It was cut from the fcc crystal (a = 4.077 Å in r²SCAN+rVV10), with close-packed rows along x, and its lowest 32 atoms are held. The clean slab was relaxed in each semilocal method, also from one random shake, which found nothing lower by over 0.02 eV. No other reconstruction was tried, whatever the real face does.", "method": {"r²SCAN+rVV10": "Plane-wave PAW in the DFT code, with a cutoff of 450 eV (the middle of a smooth one), 3 × 3 k-points centred on Γ, Gaussian smearing of 0.15 eV extrapolated to zero, and a dipole correction. Spin is collinear, with a free moment. Each site and saddle is converged to 0.03 eV/Å on DFT's own forces, and each saddle's DFT curvature along its path is negative or nearly zero, unless a doubt says otherwise. Forces had an SCF tolerance of 1e-6 eV an atom, which is looser than the default. Each energy had the default, and the program's search for lower electronic states.", "PBEsol": "Converged in the same way at its own lattice constant (-0.6%), with a cutoff of 420 eV. Its points began at r²SCAN+rVV10's, and it had no search of its own for other sites or paths.", "RPBE": "Converged in the same way at its own lattice constant (+3.3%), with a cutoff of 420 eV. Its points began at r²SCAN+rVV10's, and it had no search of its own for other sites or paths.", "search": "The learned potential PET-MAD-S v1.6.0, corrected to this case's 12 r²SCAN+rVV10 points, proposed the structures. From 4 unlike places it found 1 site and traced 1 path between sites, and 2 exchanges with one surface atom, of which DFT followed the lowest if it came within about 0.6 eV of the hops. Every energy here is DFT's, but which sites a saddle joins, and the stability of each point in other directions, rest on that corrected potential.", "left_out": "The energies have no zero-point or thermal part, and no spin–orbit coupling. The cell is neutral, and the surface has no defects but those named."}, "known_errors": ["Against 87 measured barriers on flat faces, mostly of metals, r²SCAN+rVV10's median error is 26% (0.08 eV), more often too high than too low, which misses our mark of 20%. Between cases that share an adatom or a substrate and differ by over 0.1 eV, it has the right order in 169 of 186 pairs, with a mean error of 47% of the mean difference. The measurements have errors too, and those of different laboratories sometimes differ severalfold. On the 67 that all three have, the median errors are 25% in r²SCAN+rVV10, 26% in PBEsol and 19% in RPBE.", "Against 26 measured adsorption energies of metal atoms, nearly all on metals, r²SCAN+rVV10's median error is 26% (0.53 eV; always guessing the measured median gives 15%), and it binds too strongly in 21. That misses our mark of 10%.", "A harder search from other starts, begun on another potential, was made for 24 random cases of this sort. It changed none of 31 barriers by over 0.03 eV, and 2 more had a value in only one of the searches. Rearranged structures are only met by chance, and it met one over 0.1 eV below the usual search's lowest in 1 of those cases. In one its lowest site was 1.6 eV (20%) higher.", "In 15 random cases on flat metals, two more layers with a finer k-mesh and more vacuum changed barriers by a mean of 0.01 eV (2% of their mean size) and at most 0.03 eV, and adsorption energies by a mean of 0.04 eV (1% or less of their mean size) and at most 0.14 eV. In 1 case the larger cell gave no barrier. In one more the two cells' lowest sites were unlike structures, 2.8 eV apart.", "In 11 random cases on flat metals, a wider cell changed barriers by a mean of 0.01 eV (3% of their mean size) and at most 0.07 eV, and adsorption energies by a mean of 0.04 eV (1% of their mean size) and at most 0.11 eV. In one more the two cells' lowest sites were unlike structures, 1.1 eV apart."], "meanings": "An adsorption energy is from the clean slab and the free atom, and is negative where the atom binds. A barrier for hopping is the highest saddle on the lowest route that was found from the adatom's lowest site to a copy of it, less that site's energy. A structure counts as rearranged, and not as a site, if an atom of the slab has left its place, or if the adatom lies over 2 Å below where it would touch the slab from above (by covalent radii). In an exchange the adatom takes a surface atom's place, and that atom becomes the adatom. Its barrier also counts from the lowest site.", "energies_eV": {"barrier for hopping, in the easiest direction": {"r²SCAN+rVV10": 0.732, "PBEsol": 0.775, "RPBE": 0.639}, "barrier for exchange with a surface atom": {"r²SCAN+rVV10": 0.363, "PBEsol": 0.363, "RPBE": 0.147}, "adsorption energy": {"r²SCAN+rVV10": -3.534, "PBEsol": -4.169, "RPBE": -2.835}, "energy after an exchange, from the adatom's lowest site": {"r²SCAN+rVV10": -1.487}}, "agreement_between_methods": ["The barrier for hopping spans 0.136 eV among these 3 methods, or 19% of their mean size.", "The adsorption energy spans 1.334 eV among these 3 methods, or 38% of their mean size.", "Of the easiest hop and exchange, exchange is lower in r²SCAN+rVV10, PBEsol and RPBE.", "They agree on the sign of each energy that more than one of them gives."], "rates_per_second": {"about": "At 25, 100, 250 and 400 °C, for crossing one copy of that saddle from the site that its barrier counts from, by transition-state theory with no tunnelling or recrossing. Every method takes r²SCAN+rVV10's prefactors, which treat the adatom alone, on a held slab, as a quantum harmonic oscillator. The prefactors haven't been checked against measurements, and an error of 0.1 eV in a barrier changes a rate 49-fold at 25 °C and 5.6-fold at 400 °C.", "hopping, in the easiest direction": {"prefactor": "2.0e12, 2.0e12, 2.0e12, 2.0e12 (from vibrations of 2.4, 2.4 and 2.8 THz at the site, and 2.6 and 3.1 THz across the saddle)", "r²SCAN+rVV10": "8.5e-1, 2.6e2, 1.8e5, 6.7e6", "PBEsol": "1.6e-1, 6.9e1, 6.9e4, 3.2e6", "RPBE": "3.2e1, 4.7e3, 1.4e6, 3.3e7", "fastest_over_slowest": "2.0e2, 69, 20, 10"}, "exchange with a surface atom": {"prefactor": "2.0e12, 2.0e12, 2.0e12, 2.0e12 (assumed to be that for hopping in the easiest direction, so these rates may be tenfold off or more)", "note": "The barrier is under 3 kT from 400 °C in RPBE. The motion is then no longer by separate hops, and the rate is only a scale.", "r²SCAN+rVV10": "1.5e6, 2.5e7, 6.4e8, 3.9e9", "PBEsol": "1.5e6, 2.5e7, 6.4e8, 3.9e9", "RPBE": "6.6e9, 2.1e10, 7.7e10, 1.6e11", "fastest_over_slowest": "4.5e3, 8.3e2, 1.2e2, 41"}}, "routes_in_r²SCAN+rVV10": {"barrier for hopping, in the easiest direction": "Routes of this height span the whole plane. On the corrected potential one of them has 1 move, of 2.9 Å, and advances by (0.0, 2.9) Å.", "barrier for exchange with a surface atom": "On the corrected potential the Ag atom that is pushed out ends 4.0 Å from where the adatom was."}, "sites_and_saddles_in_r²SCAN+rVV10": {"lowest site": {"place": "a fourfold hollow", "nearest_neighbours_A": "4 Ag at 2.72", "height_over_the_clean_slab's_outermost_atom_A": 1.7, "most_displaced_atom_of_the_slab": "Ag, by 0.11 Å", "adatom's_Bader_charge_e": 1.07, "adatom's_Hirshfeld_moment_muB": 0.7, "cell's_moment_muB": 1.27, "change_in_the_work_function_eV": -0.44, "atoms_around_the_adatom_A": "Hf 0.00 0.00 0.00; Ag 1.52 1.51 -1.67; Ag 1.52 -1.52 -1.67; Ag -1.52 -1.52 -1.67; Ag -1.52 1.51 -1.67; Ag 0.00 0.00 -3.66"}, "saddle of the hop": {"energy_over_the_lowest_site_eV": 0.732, "place": "a bridge", "nearest_neighbours_A": "2 Ag at 2.58", "height_over_the_clean_slab's_outermost_atom_A": 1.78, "most_displaced_atom_of_the_slab": "Ag, by 0.30 Å", "adatom's_Bader_charge_e": 0.96, "adatom's_Hirshfeld_moment_muB": 1.07, "cell's_moment_muB": 1.35, "change_in_the_work_function_eV": -0.41, "adatom's_rough_share_of_the_motion_along_the_path": 0.92, "atoms_around_the_adatom_A": "Hf 0.00 0.00 0.00; Ag 1.70 0.00 -1.94; Ag -1.70 0.00 -1.94; Ag 1.42 2.79 -1.68; Ag 1.42 -2.79 -1.68; Ag -1.43 2.79 -1.68; Ag -1.43 -2.79 -1.68; Ag 0.00 1.44 -3.80; Ag 0.00 -1.44 -3.80"}, "saddle of the exchange": {"energy_over_the_lowest_site_eV": 0.363, "nearest_neighbours_A": "2 Ag at 2.64, 1 Ag at 2.66, 1 Ag at 2.81, 1 Ag at 3.04", "height_over_the_clean_slab's_outermost_atom_A": 1.18, "most_displaced_atom_of_the_slab": "Ag, by 1.30 Å, with its neighbours 2 Ag at 2.61, 1 Hf at 2.66, 1 Ag at 2.85 Å", "adatom's_Bader_charge_e": 1.28, "adatom's_Hirshfeld_moment_muB": 0.75, "cell's_moment_muB": 1.26, "change_in_the_work_function_eV": -0.22, "adatom's_rough_share_of_the_motion_along_the_path": 0.27, "atoms_around_the_adatom_A": "Hf 0.00 0.00 0.00; Ag 1.97 -1.27 -1.21; Ag -1.27 1.97 -1.21; Ag -1.85 -1.85 -0.45; Ag 1.81 1.81 -1.14; Ag 0.28 0.28 -3.02; Ag -2.55 0.34 -3.13; Ag 0.34 -2.55 -3.13"}, "end of the exchange": {"energy_over_the_lowest_site_eV": -1.487, "nearest_neighbours_A": "1 Ag at 2.77, 4 Ag at 2.87, 2 Ag at 2.88, 2 Ag at 2.94", "height_over_the_clean_slab's_outermost_atom_A": 0.0, "most_displaced_atom_of_the_slab": "Ag, by 2.76 Å, with its neighbours 1 Hf at 2.77, 2 Ag at 2.78, 1 Ag at 2.80 Å", "place": "in the place of the atom that it pushed out", "adatom's_Bader_charge_e": 1.58, "adatom's_Hirshfeld_moment_muB": 0.0, "change_in_the_work_function_eV": -0.09, "atoms_around_the_adatom_A": "Hf 0.00 0.00 0.00; Ag -1.43 -1.43 1.90; Ag 1.42 -1.48 -2.00; Ag -1.48 1.42 -2.00; Ag 1.43 1.43 -2.04; Ag -0.02 2.87 -0.01; Ag 2.88 -0.02 -0.01; Ag -1.45 -1.45 -2.02; Ag -2.94 0.01 0.06; Ag 0.01 -2.94 0.06; Ag 2.83 2.83 0.02; Ag -0.02 -0.02 -4.05; Ag 2.86 -2.88 0.02; Ag -2.88 2.86 0.02; Ag -2.91 -2.91 0.03"}}, "clean_surface": {"work_function_eV": {"r²SCAN+rVV10": 4.29, "PBEsol": 4.39, "RPBE": 4.06}, "top_layer's_d_band_centre_from_the_Fermi_level_eV": {"r²SCAN+rVV10": {"Ag": -4.38}}}, "free_atom": {"moment_muB": {"r²SCAN+rVV10": 2.0, "PBEsol": 2.0, "RPBE": 2.0}}, "run_times": ["r²SCAN+rVV10 relaxation of a bulk metal in the DFT code (1 atoms): 8 s on 8 vCPUs (AMD EPYC).", "r²SCAN+rVV10 relaxation of a clean slab (80 atoms): 456 s on 16 vCPUs (AMD EPYC).", "search for sites and paths on the learned potential PET-MAD-S v1.6.0 (81 atoms): 117 s on 8 vCPUs (Intel Xeon).", "r²SCAN+rVV10 single points that steer the search in the DFT code, 3 runs (81 atoms): 14 to 24 s each on one H100.", "search for sites and paths on the learned potential PET-MAD-S v1.6.0, corrected to the DFT points so far, 2 runs (81 atoms): 142 to 146 s each on 8 vCPUs (Intel Xeon).", "r²SCAN+rVV10 points that settle a minimum, and its search for lower states, in the DFT code, 2 runs (81 atoms): 42 to 52 s each on one H100.", "r²SCAN+rVV10 points that settle a saddle, and its search for lower states, in the DFT code, 2 runs (81 atoms): 54 to 59 s each on one H100.", "r²SCAN+rVV10 single point of a clean slab, with the search for lower states, in the DFT code (80 atoms): 440 s on 16 vCPUs (AMD EPYC).", "r²SCAN+rVV10 states of a free atom in the DFT code (1 atoms): 61 s on 8 vCPUs (AMD EPYC).", "r²SCAN+rVV10 single points for the adatom's vibrations in the DFT code, 2 runs (81 atoms): 48 to 64 s each on one H100.", "PBEsol relaxation of a bulk metal in the DFT code (1 atoms): 8 s on 8 vCPUs (AMD EPYC).", "PBEsol relaxation of a clean slab, 2 runs (80 atoms): 26 to 237 s each on 16 vCPUs (AMD EPYC).", "PBEsol single point of a clean slab, with the search for lower states, in the DFT code (80 atoms): 247 s on 16 vCPUs (AMD EPYC).", "PBEsol states of a free atom in the DFT code (1 atoms): 22 s on 8 vCPUs (AMD EPYC).", "PBEsol points that settle a minimum, and its search for lower states, in the DFT code (81 atoms): 39 s on one H100.", "PBEsol points that settle a saddle, and its search for lower states, in the DFT code, 2 runs (81 atoms): 59 to 64 s each on one H100.", "RPBE relaxation of a bulk metal in the DFT code (1 atoms): 8 s on 8 vCPUs (AMD EPYC).", "RPBE relaxation of a clean slab, 2 runs (80 atoms): 24 to 261 s each on 16 vCPUs (AMD EPYC).", "RPBE single point of a clean slab, with the search for lower states, in the DFT code (80 atoms): 280 s on 16 vCPUs (AMD EPYC).", "RPBE states of a free atom in the DFT code (1 atoms): 27 s on 8 vCPUs (AMD EPYC).", "RPBE points that settle a minimum, and its search for lower states, in the DFT code (81 atoms): 43 s on one H100.", "RPBE points that settle a saddle, and its search for lower states, in the DFT code, 2 runs (81 atoms): 49 to 66 s each on one H100."]}